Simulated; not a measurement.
{"formula": "MgMnSi4O10", "space_group": "P4/ncc", "property": "relaxed structure and formation energy", "method": {"name": "r²SCAN+U (U = 1.7 eV on Mn)", "program": "dft", "known_error": "On oxides and halides with a U in our tests, it missed measured formation enthalpies by 0.03 eV per atom and volumes by 1% on average. Its competing phases and elements may have used any of our builds. Put on one zero, their energies agreed within 0.13 meV per atom in nine of ten, but about one magnetic run in fifty ended in another state."}, "notes": ["A learned potential took the relaxation's first steps, and DFT finished it. No distortion of lower symmetry was looked for, except any that an order of spins or orbitals brings, so the crystal may be unstable against one.", "The hull is built from a list of measured and predicted phases of these elements, in the same method. Most of those were relaxed by a learned potential and then loosely by DFT, which in a few left the potential's cell as it was.", "The energies of the metals with a U, and of O₂, F₂ and Cl₂, each have a shift that is fitted to measured formation enthalpies.", "A label such as O1 counts that element's sites, in the structure's order.", "The formation energy is relative to hcp Mg, Mn's fitted energy, diamond Si and O₂'s fitted energy.", "In our tests on oxides of divalent Mn or Ni, the gap in r²SCAN with a U was mostly too narrow, by up to 1.8 eV.", "r²SCAN+U can choose the wrong magnetic order, or give one to a crystal that really has none."], "caution": "Some of these results are doubtful; see the notes after them.", "values": {"formation_energy_eV_per_atom": -2.94, "energy_above_hull_meV_per_atom": 70, "band_gap_eV": 3.33, "gap_is_direct": true, "least_direct_gap_eV": 3.33, "density_g_per_cm3": 2.98, "volume_Å3_per_atom": 12.25, "magnetic_order": "antiferromagnetic", "kind_of_order_is_decided_in_this_method": false, "net_moment_μB_per_formula_unit": 0.0, "dimensions_of_bonding": 3, "is_polar": false, "nearest_neighbours_Å": {"Si–O": 1.6, "Mg–O": 2.07, "Mn–O": 2.12}, "neighbours": {"Mg": "8 O (4 at 2.07 and 4 at 2.66 Å)", "Mn": "4 O at 2.12 Å [MnO₄ square]", "Si": "4 O at 1.60 to 1.63 Å [SiO₄ tetrahedron, angles 104 to 115°]", "O1": "2 Si at 1.61 Å (173° apart)", "O2": "2 Si at 1.62 and 1.63 Å (152° apart) and 1 Mg at 2.66 Å", "O3": "1 Si at 1.60 Å, 1 Mg at 2.07 Å and 1 Mn at 2.12 Å"}, "shortest_distances_of_other_pairs_Å": {"Mg–Si": 2.98, "Si–Si": 3.15, "Mn–Si": 3.31, "Mg–Mn": 3.75}, "lowest_mixture_of_other_formulas": [{"formula": "MgMnSi2O6", "space_group": "Pbca", "share_of_atoms": 0.625, "formation_energy_eV_per_atom": -2.944, "structure_is_from": "the Materials Project"}, {"formula": "SiO2", "space_group": "P3_221", "share_of_atoms": 0.375, "formation_energy_eV_per_atom": -3.12, "structure_is_from": "the Materials Project"}], "energy_above_that_mixture_meV_per_atom": 70}, "structure": {"origin_choice": 2, "cell": {"a": 7.298, "c": 14.723}, "sites": [["Mg", "4b", 0.75, 0.25, 0], ["Mn", "4c", 0.25, 0.25, 0.0575], ["Si", "16g", 0.0117, 0.5935, 0.1446], ["O", "8f", 0.5618, 0.4382, 0.25], ["O", "16g", 0.0051, 0.1879, 0.8749], ["O", "16g", 0.0249, 0.6642, 0.4254]], "relaxed_in": "r²SCAN+U (U = 1.7 eV on Mn)", "before_relaxation": {"source": "a calculated one from the Materials Project", "space_group": "P4/ncc", "origin_choice": 2, "cell": {"a": 7.393, "c": 14.88}, "sites": [["Mg", "4b", 0.75, 0.25, 0], ["Mn", "4c", 0.25, 0.25, 0.063], ["Si", "16g", 0.0095, 0.592, 0.1451], ["O", "8f", 0.5571, 0.4429, 0.25], ["O", "16g", 0.005, 0.1896, 0.8744], ["O", "16g", 0.0245, 0.6626, 0.4247]]}}, "notes_on_the_results": {"notes": ["The lowest orders that were compared lie within 1 meV per magnetic atom of each other, so in this method the crystal would order only below about 10 K, if at all, unless other pairs of spins couple more strongly.", "Through its 8 O, Mg shares edges with 4 Si, and corners with 4 Mn and 4 Si. Through its 4 O, Mn shares corners with 4 Mg and 4 Si. Through its 4 O, Si shares an edge with 1 Mg, and corners with 1 Mg, 1 Mn and 3 Si (Si–O–Si 152 to 173°).", "No other structure of this formula was found to lie lower.", "The magnetic order is undecided, since the lowest states are too close to rank with confidence.", "The gap depends on the order: in r²SCAN+U and on the same k-points, another state, with a net moment of 2.5 μB per formula unit, has a gap that is 0.07 eV narrower.", "Occupations of the d shells' natural orbitals, out of 1 for each spin, with U = 1.7 eV on Mn: Mn, majority 1.00 × 3, 0.99, 0.97 and minority 0.11, 0.03 × 2, 0.02 × 2.", "The band gap is direct, at Γ."]}, "run_times": {"relaxation_and_ground_state": ["The learned potential PET-OMat, first guess at the structure, which DFT may not use (64 atoms): 15 s on 4 vCPUs (AMD EPYC).", "r²SCAN+U single point, 17 runs (spin-polarised): from 8 s (64 atoms, 18 k-points, light settings) to 82 s (64 atoms, 75 k-points) on 16 vCPUs, summing to 7.5 min.", "r²SCAN+U single point, 3 runs (64 atoms, 8 k-points, spin-polarised, light settings): 29 to 35 s each on 4 vCPUs (Intel Xeon), summing to 98 s.", "r²SCAN+U relaxation (64 atoms, 16 k-points, spin-polarised, 6 steps): 19 s on 16 vCPUs (AMD EPYC).", "r²SCAN+U single point with band energies, 2 runs (64 atoms, 75 k-points, spin-polarised): 28 s (bands at 6 k-points) and 59 s (bands at 15 k-points) on 16 vCPUs.", "Together these used 2.6 vCPU-hours."]}}